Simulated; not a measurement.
{"formula": "AgNiSbS3", "space_group": "P2_12_12_1", "property": "point defect", "of": {"defect": "Sr on Ag's site"}, "method": {"name": "r²SCAN supercell at one k-point, searched from several starting structures in PBEsol, corrected for its size, and set against HSE06's band edges", "program": "VASP 6.6.1, with our DFT code for the band edges and the permittivity, and pydefect 0.10.1 for the correction"}, "notes": ["Charges from +1 to −1 were calculated, in a supercell of 96 atoms whose images lie 12.8 Å apart. There, at one mean-value k-point, away from Γ, VASP relaxed ten defect structures with PBEsol, and then, with r²SCAN, the best at each charge that the defect held. A relaxation stops, often at its first step in the second functional, once it is predicted to gain under 4 meV more in the first or 8 meV in the second, and that gain is counted. One that runs out of steps may have up to 50 meV left. The size correction (after Kumagai and Oba) uses a static permittivity of 15 to 21 by axis.", "Only the nearest neighbours are listed, so longer bonds may be left out.", "The remaining notes are on the crystal's structure and ground state.", "r²SCAN puts Cu's and Ag's filled d levels too high, so such a compound's gap is typically 0.6 to 1.1 eV too narrow, and can close."], "caution": "Some of these results are doubtful; see the notes after them.", "structure": {"cell": {"a": 5.075, "b": 7.727, "c": 13.024}, "sites": [["Ag", "4a", 0.0277, 0.1283, 0.4399], ["Ni", "4a", 0.018, 0.6125, 0.7445], ["Sb", "4a", -0.0054, 0.1524, 0.1333], ["S", "4a", 0.1638, 0.1246, 0.911], ["S", "4a", 0.1952, 0.3563, 0.7097], ["S", "4a", 0.2126, 0.6047, 0.8942]], "relaxed_in": "r²SCAN", "starting_structure": "a calculated one from the Open Quantum Materials Database"}, "values": {"host_band_gap_eV": 1.72, "stable_charges": [1, 0], "transition_levels": [{"charges": "+1/0", "above_valence_band_eV": 1.68, "below_conduction_band_eV": 0.04, "kind": "shallow donor"}], "formation_energy_with_fermi_level_at_valence_band_top_eV": {"+1": 0.4, "0": 2.07}, "formation_energy_with_fermi_level_in_mid_gap_eV": 1.26, "growth_for_these_energies": {"favours_the_defect": "most", "chemical_potentials_from_elements_at_0_K_eV": {"Sr": -4.58, "Ag": 0.0}, "in_equilibrium_with": ["the phases into which the crystal would decompose, in its place", "elemental Ag", "solid NiS", "solid AgSbS₂ from the Materials Project", "solid NiSbS from the Materials Project", "solid Sr₂Sb₂S₅ (structure by analogy)"]}}, "ground_state": {"method": "r²SCAN", "program": "our DFT code", "energy_above_hull_meV_per_atom": 33, "magnetic_order": "none"}, "notes_on_the_results": {"notes": ["Aligned by the mean electrostatic potential, HSE06's valence-band top lies 0.62 eV below r²SCAN's, and its conduction-band bottom 0.44 eV above r²SCAN's, whose gap is 0.67 eV with the supercell's settings. These values leave out spin–orbit coupling, which narrows the ground state's gap by 0.02 eV. Unless it is said below, a deep level stays put while those edges move, so its depth changes by that edge's shift.", "The level (+1/0) is shallow: no deeper state of its electron was found by a search that began in PBEsol, and a hydrogen-like model with a calculated band mass of 1 free-electron masses binds it by roughly 0.044 eV.", "At a charge of +1, it has 4 S at 2.82 to 2.91 Å, where Ag had 4 S at 2.49 to 2.58 Å, and lies 0.5 Å off the site, and one S atom has moved 0.8 Å away from the defect's site.", "These energies put the crystal 33 meV per atom above its competing phases of other formulas, so it is taken as level with them, which narrows the chemical potentials' range or fixes them.", "This method can miss carriers that trap themselves on low-spin Co in its oxides, so it may miss one on Ni here, and a shallow level may in truth be deep. At a charge of −1 the extra electrons spread widely from each of the search's usual starting structures that settled in PBEsol, whose conduction band lies too low. So four distorted starting structures were relaxed again at a k-point where that band lies 0.18 eV higher. None gave a settled structure with those electrons localised in the gap. A DX centre isn't ruled out.", "The supercell's shape and volume were held, and the strain around this Sr reaches its images, so the formation energies may be too high or too low."], "on_the_method": {"known_error": "Twenty donors' levels were 0.15 eV from measured ones on average, but the seven deeper than 0.1 eV were 0.4 off and the worst 1.4; formation energies were 0.5 eV off for Schottky and Frenkel pairs, nearly all in halides, and a like calculation of neutral oxygen vacancies was 0.8 eV off."}}, "run_times": {"this_property": ["Our DFT code, r²SCAN single point (24 atoms, 24 k-points): 36 s on 4 vCPUs (Intel Xeon).", "Our DFT code, HSE06 single point with band energies (24 atoms, 30 k-points, bands at 7 k-points): 3.8 min on 32 vCPUs (AMD EPYC).", "Our DFT code, r²SCAN single point with band energies (24 atoms, 48 k-points, bands at 4 k-points): 69 s on 4 vCPUs (Intel Xeon).", "Our DFT code, r²SCAN DFPT Γ-point phonons, permittivity and Born charges with their ground state (24 atoms, 80 k-points, further k-points of its own for the field's response): 9.6 min on 16 vCPUs (Intel Xeon).", "pydefect, finite-size charge corrections, 9 runs: 2 s each on 4 vCPUs, summing to 18 s.", "Its runs, timed or not, include those on the perfect crystal, and any on an element, but not those behind its hull of competing phases."]}}